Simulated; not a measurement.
{"formula": "Ba3Pa2As2O5", "space_group": "I4/mmm", "property": "electric field gradients and quadrupole couplings", "method": {"name": "r²SCAN", "program": "dft", "known_error": "In our tests on 74 crystals, 83 quadrupole couplings of various elements lay typically 10% from the measured ones, and within 25% four times in five, though small ones can be far off."}, "notes": ["The gradients are for atoms at rest. Vzz is the tensor's principal value of largest size. A coupling is the size of eQVzz/h, for the isotope's tabulated quadrupole moment Q (Stone, IAEA, INDC(NDS)-0833, 2021). A site's number counts its element's sites in the structure's order.", "Spin–orbit coupling is left out, which can move the gradients at and beside Pa. In our tests it moved some heavy elements' by next to nothing, and Bi's in Bi₂Se₃ by over half.", "The remaining notes are on the crystal's structure and ground state.", "Few compounds of Pa have been made, so a missing competing phase is likelier than usual.", "The ground state's two gaps alone don't show whether spin–orbit coupling has inverted the bands.", "Where empty 5f levels set the gap, that in r²SCAN can be far narrower than a hybrid functional's, and we haven't tested it against measurement.", "With spin–orbit coupling a gap in r²SCAN is usually too narrow, unless the bands are inverted, so it needn't be nearer the real one than the gap without."], "structure": {"cell": {"a": 4.461, "c": 27.407}, "sites": [["Ba", "2a", 0, 0, 0], ["Ba", "4e", 0, 0, 0.1928], ["Pa", "4e", 0, 0, 0.4202], ["As", "4e", 0, 0, 0.3187], ["O", "2b", 0, 0, 0.5], ["O", "8g", 0, 0.5, 0.0699]], "relaxed_in": "r²SCAN", "starting_structure": "a calculated one from the Alexandria database"}, "values": {"sites": {"Ba1": {"Vzz_1e21_V_per_m2": -1.8, "asymmetry": 0.0, "isotope": "137Ba", "quadrupole_coupling_size_MHz": 10.3, "highest_NQR_line_MHz": 5.15}, "Ba2": {"Vzz_1e21_V_per_m2": 18.2, "asymmetry": 0.0, "isotope": "137Ba", "quadrupole_coupling_size_MHz": 104, "highest_NQR_line_MHz": 52.0}, "Pa": {"Vzz_1e21_V_per_m2": null}, "As": {"Vzz_1e21_V_per_m2": 1.22, "asymmetry": 0.0, "Vzz_axis": "along c (towards a neighbouring Pa)", "isotope": "75As", "quadrupole_coupling_size_MHz": 9.15, "highest_NQR_line_MHz": 4.57}, "O1": {"Vzz_1e21_V_per_m2": 0.39, "asymmetry": 0.0, "isotope": "17O", "quadrupole_coupling_size_MHz": 0.244, "highest_NQR_line_MHz": 0.073}, "O2": {"Vzz_1e21_V_per_m2": 0.42, "asymmetry": 0.68, "isotope": "17O", "quadrupole_coupling_size_MHz": 0.26, "highest_NQR_line_MHz": 0.072}}}, "ground_state": {"method": "r²SCAN", "program": "dft", "energy_above_hull_meV_per_atom": 42, "magnetic_order": "none"}, "notes_on_the_results": {"notes": ["In 10²¹ V/m², Vzz comes out as +3.81 (asymmetry 0.00) at Pa. That isn't given as a value, since the f shell may be partly filled, and this calculation can't be relied on for which of its orbitals are filled.", "By Löwdin's projections, As's p orbital along the axis of Vzz holds 1.28 electrons, and the two across it 1.32 each on average. These counts move charge from anions to cations, so they compare only between sites with like neighbours, and to about 0.03 electron. In our tests an imbalance of under 0.2 electron followed the gradient poorly."]}, "run_times": {"this_property": ["r²SCAN single point with electric field gradients (12 atoms, 144 k-points): 30 s on 4 vCPUs (Intel Xeon).", "r²SCAN single point (12 atoms, 144 k-points): 29 s on 4 vCPUs (Intel Xeon).", "Together these used 3.9 vCPU-minutes."]}}